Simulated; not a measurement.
{"formula": "AcRhSiN", "space_group": "P4/nmm", "property": "Bader charges", "method": {"name": "r²SCAN, with Bader's analysis of the density", "program": "our DFT code", "known_error": "In our tests on over 100 crystals, our DFT code's and VASP's mean charges of an element differed by 0.01 e in the median, and by about 0.3 e at most, in perchlorates, where our DFT code's match a calculation with all the electrons."}, "notes": ["A Bader charge is not an oxidation state: in a salt it's usually smaller, and in an alloy it also counts how the atoms share the space.", "Our own script averages the atoms' charges, and gives any maximum of the density on a bond between two like atoms of a non-metal or metalloid to those atoms.", "Electrons between the atoms, as in an electride, count as an atom's unless the density has a maximum there.", "The values leave out spin–orbit coupling."], "structure": {"origin_choice": 2, "cell": {"a": 4.064, "c": 8.417}, "sites": [["Ac", "2c", 0.25, 0.25, 0.3353], ["Rh", "2a", 0.75, 0.25, 0], ["Si", "2c", 0.25, 0.25, 0.8531], ["N", "2c", 0.25, 0.25, 0.6433]], "relaxed_in": "r²SCAN", "starting_structure": "a calculated one from the Alexandria database"}, "values": {"mean_charges_e": {"Ac": 1.92, "Rh": -1.08, "Si": 1.29, "N": -2.13}, "mean_basin_volumes_Å3": {"Ac": 23.1, "Rh": 19.4, "Si": 9.6, "N": 17.3}}, "ground_state": {"method": "r²SCAN", "program": "our DFT code", "energy_above_hull_meV_per_atom": 0, "magnetic_order": "none"}, "run_times": {"this_property": ["Our DFT code, r²SCAN single point with Bader charges (8 atoms, 576 k-points): 28 s on 4 vCPUs (Intel Xeon)."]}}